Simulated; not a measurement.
{"formula": "SrAl2S4", "space_group": "Cccm", "property": "refractive index and optical absorption", "method": {"name": "r²SCAN by independent particles, moved to HSE06's gap, without excitons, local fields, phonons or spin–orbit coupling", "program": "dft", "known_error": "In our tests on 54 crystals with direct gaps over 1.2 eV, it missed the refractive index measured below the gap by 3% on average, while Abbe numbers were about a quarter too high, and absorption near the edge was often only half the measured."}, "notes": ["Coordinates of k are in the reciprocal axes of the conventional cell.", "The remaining notes are on the crystal's structure and ground state.", "A real form can lie above another if it is made at high pressure or temperature. DFT can also misrank two forms, as r²SCAN puts rutile above anatase, and hcp Co above bcc.", "The gap in r²SCAN is typically 20 to 30% too narrow, by our tests."], "caution": "The crystal's structure or ground state is in some doubt; see the notes after the results.", "values": {"refractive_index_at_long_wavelengths": 2.07, "electronic_permittivity": 4.31, "refractive_index_at_589_nm": 2.13, "refractive_index_at_589_nm_by_polarisation": {"along a": 2.18, "along b": 2.11, "along c": 2.11}, "birefringence_at_long_wavelengths": 0.06, "birefringence_at_589_nm": 0.066, "abbe_number": 27, "onset_of_direct_absorption_at_1_per_μm_eV": 5.3, "onset_above_band_gap_eV": 0.3, "onset_of_direct_absorption_at_10_per_μm_eV": 5.88, "direct_absorption_at_589_nm_per_μm": 0, "efficiency_of_an_ideal_solar_cell_0.5_μm_thick_by_direct_absorption_percent": 0.0}, "structure": {"cell": {"a": 5.936, "b": 10.555, "c": 10.584}, "sites": [["Sr", "4a", 0, 0, 0.25], ["Al", "8l", 0.001, 0.2606, 0], ["S", "8k", 0.25, 0.25, 0.1614], ["S", "8l", 0.2337, 0.911, 0]], "relaxed_in": "r²SCAN", "starting_structure": "a calculated one from the Materials Project"}, "ground_state": {"method": "r²SCAN", "program": "dft", "energy_above_hull_meV_per_atom": 9, "magnetic_order": "none"}, "notes_on_the_results": {"notes": ["Every transition is moved up by 0.64 eV, which makes the least direct gap 5.02 eV, as in HSE06. The band gap in HSE06 is 5.00 eV, and without phonons nothing is absorbed between the two.", "The transition across r²SCAN's least direct gap, at a point near k = (0, 0, 0.17), is forbidden or nearly so: its Kane energy 2|p|²/m is under 0.01 eV. The first transition at that point whose mean Kane energy is 1 eV or more lies 0.31 eV higher.", "Some polarisation reaches 1 per μm at 5.27 eV, and at 5.53 eV all of them do, a spread of 0.26 eV. By axis, it is first reached at 5.53 eV along a, 5.27 eV along b and 5.30 eV along c.", "Up to 12 eV, the mean ε₂, smoothed, has a peak of 12 at 7.0 eV.", "The onsets share the error of HSE06's gap. In our tests on crystals other than halides to which it gave 4 to 6 eV, HSE06 missed 14 measured band gaps by 0.4 eV on average, nearly always too narrow, and 28 edges of absorption by as much, either way.", "The remaining notes are on the crystal's structure and ground state.", "The crystal lies 9 meV per atom above another structure of this formula, one from the Materials Project in space group Fddd."]}, "run_times": {"this_property": ["HSE06 single point with band energies (14 atoms, 24 k-points, bands at 5 k-points): 11 s on 16 vCPUs (AMD EPYC).", "r²SCAN single point with independent-particle optics, 2 runs (14 atoms, 48 k-points): 13 s (1 k-point for the optics, 42 empty bands) and 3.0 min (72 empty bands) on 4 vCPUs (AMD EPYC).", "Together these used 16 vCPU-minutes."]}}